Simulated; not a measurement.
{"formula": "Nb6RhPt", "space_group": "Pm-3", "property": "orbital make-up of the electronic states", "method": {"name": "r²SCAN, with Löwdin's projections of the states", "program": "our DFT code", "known_error": "In our tests on 61 crystals, our DFT code and VASP agreed within 0.05 eV on a centre and 1 point on a share nine times in ten, but another choice of orbitals often changes a share by 10 to 60% of itself, and typically moves a centre by 0.1 eV, or by 0.3 for an early metal's d and 0.7 for a metal's p."}, "notes": ["Our DFT code projects the states on free atoms' orbitals, made orthogonal by Löwdin's method, and our own script averages over energy, so counts and shares are approximate.", "A shell's centre is the mean energy of the middle 80% of its filled states, over all its element's atoms, and its marks are the means around their 10% and 90% points. Its count includes its share of the bonds, so a formally empty shell has one too.", "Energies are from the Fermi level, and states are counted down to −12 eV, or −17 for Nb 4d. A shell may have gaps between its marks, so its centre is a mean and needn't be a level. Weight in a distant band can pull a mark far out, and the centre too.", "Densities of states are of both spins, and are converged to about 5%, except beside narrow peaks and in dips. Those at the Fermi level are averaged over about 0.1 eV, so beside a steep edge they take in its tail.", "The rest of the states lies in shells that aren't named, such as most elements' outer s, or in no orbital, as between the atoms. Most metals' empty p shells aren't projected on, so their neighbours' counts and shares take in part of that weight.", "These states are calculated without spin–orbit coupling, which would split Pt 5d."], "values": {"filled_shells": {"Nb 4d": {"electrons_per_atom": 4.2, "centre_eV": -2.34, "lower_mark_eV": -4.8, "upper_mark_eV": -0.6}, "Rh 4d": {"electrons_per_atom": 8.1, "centre_eV": -3.29, "lower_mark_eV": -4.3, "upper_mark_eV": -1.4}, "Pt 5d": {"electrons_per_atom": 8.7, "centre_eV": -4.48, "lower_mark_eV": -5.2, "upper_mark_eV": -2.3}}, "states_at_the_fermi_level_per_eV_per_atom": 0.87, "mean_states_per_eV_per_atom_in_ranges_from_the_fermi_level": {"−1.5 to 0 eV": 0.87, "−0.3 to 0 eV": 0.6, "0 to 0.3 eV": 1.35, "0 to 1.5 eV": 0.91}, "shares_at_the_fermi_level_percent": {"Nb 4d": 79, "Rh 4d": 7, "Pt 5d": 7, "the rest": 6}, "states_at_the_fermi_level_per_eV_per_atom_of_its_element": {"Nb 4d": 0.93, "Rh 4d": 0.51, "Pt 5d": 0.51}}, "structure": {"cell": {"a": 5.16}, "sites": [["Nb", "6f", 0.2489, 0, 0.5], ["Rh", "1a", 0, 0, 0], ["Pt", "1b", 0.5, 0.5, 0.5]], "relaxed_in": "r²SCAN", "starting_structure": "a calculated one from the Open Quantum Materials Database"}, "ground_state": {"method": "r²SCAN", "program": "our DFT code", "energy_above_hull_meV_per_atom": 0, "magnetic_order": "none"}, "notes_on_the_results": {"notes": ["Within 1.5 eV of the Fermi level the density of states, per eV and atom and averaged over about 0.1 eV, is highest (1.63) at +0.25 eV. It stays above half of that from −0.03 to +0.88 eV. Within 1.5 eV of the Fermi level it is lowest (0.42) at +1.35 eV."]}, "run_times": {"this_property": ["Our DFT code, r²SCAN single point with density of states (8 atoms, 7×7×7 k-mesh, 13×13×13 k-mesh for the density of states): 29 s on 4 vCPUs (AMD EPYC)."]}}